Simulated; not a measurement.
{"formula": "CrB4", "space_group": "Immm", "property": "core-level shift in X-ray photoemission", "of": {"line": "B 1s", "reference": "ZrB₂, in space group 191"}, "method": {"name": "r²SCAN without spin–orbit coupling, with a core electron lifted to the Fermi level on one atom in a supercell of 80 atoms, and the valence electrons relaxed (ΔSCF). Our own script subtracts the reference crystal's result", "program": "VASP 6.6.1", "known_error": "In our tests on 43 lines of metals it missed the measured shifts by 0.3 eV on average, and Pd's and Pt's in intermetallics were about 0.6 too high."}, "notes": ["A positive shift is a higher binding energy than the reference's. The initial-state part is from the level's depth in the ground state, and the screening part is positive where the hole is screened less well than in the reference. Satellites, vibrations and surfaces are left out.", "The level's depth is from the crystal's own cell, and the screening part from two runs of the supercell with the same settings, with the hole and without. There the hole's atom is a species of its own, and the others may have softer PAW files.", "The reference was calculated at its measured structure.", "The remaining notes are on the crystal's structure and ground state.", "A real form can lie above another if it is made at high pressure or temperature. DFT can also misrank two forms, as r²SCAN puts rutile above anatase, and hcp Co above bcc.", "r²SCAN puts the magnetic metals Cr, Fe and Co too low in energy beside many of their compounds, so one that has been made can seem unstable, most of all where that element is among its competing phases."], "caution": "The crystal's structure or ground state is in some doubt; see the notes after the results.", "values": {"binding_energy_from_the_fermi_level_eV": 187.69, "binding_energy_shift_eV": -0.21, "initial_state_part_eV": -0.2, "screening_part_eV": -0.01, "counted_from": "the Fermi level", "reference_counted_from": "the Fermi level"}, "structure": {"cell": {"a": 2.85, "b": 4.731, "c": 5.46}, "sites": [["Cr", "2a", 0, 0, 0], ["B", "8l", 0, 0.1961, 0.3422]], "relaxed_in": "r²SCAN", "starting_structure": "a calculated one from the Materials Project"}, "ground_state": {"method": "r²SCAN", "program": "our DFT code", "energy_above_hull_meV_per_atom": 9, "magnetic_order": "none"}, "notes_on_the_results": {"notes": ["The remaining notes are on the crystal's structure and ground state.", "The crystal lies 9 meV per atom above another structure of this formula, one from the Materials Project in space group Pnnm."]}, "run_times": {"this_property": ["VASP, r²SCAN ground state with its core levels, 2 runs: 29 s (3 atoms, 8,379 k-points) and 34 s (5 atoms, 2,592 k-points) on 16 vCPUs (AMD EPYC).", "VASP, r²SCAN ΔSCF core-level binding energy from a ground state and a core-hole run, 2 runs: 8.8 min (80 atoms, 45 k-points) and 12 min (81 atoms, 48 k-points) on 16 vCPUs (AMD EPYC).", "Together these used 5.9 vCPU-hours.", "Its runs, timed or not, include those on its reference."]}}